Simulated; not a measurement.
{"formula": "Tm6WO12", "space_group": "R-3", "property": "band gap", "method": {"name": "HSE06, without phonons or spin–orbit coupling, but for the values that name the coupling", "program": "our DFT code"}, "notes": ["HSE06's band edges were sought on its k-mesh, at points where the ground state's bands lie at or near their edges, and where its own levels pointed to a narrower gap. So a place that symmetry doesn't fix is usually taken from those bands, and is only rough.", "Real 4f levels can lie within the gap, and absorb light below it.", "Coordinates of k are in the reciprocal axes of the conventional cell.", "The remaining notes are on the crystal's structure and ground state.", "Tm is calculated as trivalent, with its 4f electrons held in the core, so their moment and levels are left out. Its PAW file is pslibrary's, regenerated with an added f projector that was set by agreement with VASP.", "Tm's empty 4f level may really lie below the conduction band, and narrow the gap.", "The ground state's values with spin–orbit coupling are our DFT code's without it, plus the changes that VASP finds in r²SCAN, since our DFT code can't add it with our PAW files that hold 4f electrons in the core."], "caution": "The crystal's structure or ground state is in some doubt; see the notes after the results.", "values": {"band_gap_eV": 4.47, "gap_type": "indirect", "valence_top_at": "near k = (0.47, −0.4, 0.17)", "conduction_bottom_at": "near k = (0, 0, 1)", "least_direct_gap_eV": 4.55, "least_direct_gap_at": "near k = (0.55, 0.33, 0.07)", "band_gap_with_spin_orbit_eV": 4.36, "least_direct_gap_with_spin_orbit_eV": 4.44}, "structure": {"cell": {"a": 9.602, "c": 9.141}, "sites": [["Tm", "18f", 0.0402, 0.2539, 0.6424], ["W", "3a", 0, 0, 0], ["O", "18f", 0.031, 0.2218, 0.399], ["O", "18f", 0.0354, 0.1844, 0.8859]], "relaxed_in": "r²SCAN", "starting_structure": "a calculated one from the Alexandria database"}, "ground_state": {"method": "r²SCAN", "program": "our DFT code", "energy_above_hull_meV_per_atom": 0, "band_gap_eV": 3.4, "band_gap_with_spin_orbit_eV": 3.3, "magnetic_order_without_4f_moments": "none"}, "notes_on_the_results": {"notes": ["The gap with spin–orbit coupling is HSE06's, less the 0.11 eV that the coupling takes from the gap in VASP's r²SCAN on this structure. That is only an estimate, and may be too wide, since VASP's band edges weren't searched for. The least direct gap with it is estimated in the same way. The coupling can't be added in our DFT code, since our PAW files with 4f electrons in the core are only scalar-relativistic.", "The remaining notes are on the crystal's structure and ground state.", "The ground state's band edges weren't searched for again with spin–orbit coupling, so its gap with that may be too wide."], "on_the_method": {"known_error": "In our tests on 35 oxides of early transition metals to which it gave over 4 eV, HSE06's gap was always wider than the measured one, mostly an edge of absorption, by 1.0 eV on average."}}, "run_times": {"this_property": ["Our DFT code, HSE06 single point with band energies (19 atoms, 3×3×3 k-mesh, bands at 6 k-points): 2.2 min on 16 vCPUs (Intel Xeon)."]}}